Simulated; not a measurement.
{"material": "amorphous In₄₇Zn₂₇Zr₁₆Ga₁₀ oxide", "nominal_atomic_percent": {"Ga": 4.09, "In": 19.22, "O": 59.1, "Zn": 11.04, "Zr": 6.54}, "how_its_cells_were_made": "The learned potential PET-MAD-S 1.6 cooled 6 melts of about 100 atoms (starting temperature 3100 to 3600 K) at 69 to 240 K/ps, with its pressure corrected to DFT's, to 45% of their starting temperature, and then to 300 K in a few ps. VASP, in r²SCAN+rVV10 without spin, then relaxed each glass's atoms and volume at 0 K. Springs kept the hot anions from pairing. So fast a quench leaves more disorder than a real glass has, and the composition may really crystallise or unmix.", "cell": "Number 5 of 6. One cell's values scatter about the glass's.", "atoms_in_the_cell": {"Ga": 3, "In": 19, "O": 58, "Zn": 11, "Zr": 7}, "structure": {"method": "A learned potential's quench, last relaxed in r²SCAN+rVV10 by our DFT code.", "cubic_cell_side_angstrom": 10.896, "positions_angstrom": {"Ga": [[3.06, 0.28, 10.8], [1.16, 10.87, 8.04], [10.22, 1.89, 0.66]], "In": [[7.14, 1.55, 2.41], [0.43, 5.18, 10.89], [9.65, 2.07, 8.27], [0.72, 10.59, 2.66], [0.04, 9.61, 10.37], [4.35, 10.63, 2.73], [0.81, 2.0, 5.61], [7.95, 7.45, 6.33], [9.17, 6.32, 3.13], [6.19, 7.18, 1.88], [3.64, 5.06, 10.37], [3.16, 7.87, 0.42], [2.06, 2.6, 2.25], [7.29, 1.84, 6.03], [9.57, 10.41, 5.58], [1.28, 5.22, 4.99], [3.73, 5.2, 2.67], [8.77, 9.52, 1.81], [4.3, 7.64, 5.02]], "O": [[7.31, 6.3, 7.94], [6.09, 0.48, 3.75], [0.11, 6.81, 3.91], [9.77, 5.27, 1.37], [3.64, 1.73, 9.7], [1.95, 6.12, 1.16], [0.52, 1.66, 3.46], [9.67, 10.24, 3.53], [4.99, 3.58, 3.83], [6.13, 8.22, 5.82], [3.07, 10.66, 7.71], [2.54, 0.55, 1.82], [6.57, 2.87, 0.93], [0.85, 1.92, 7.8], [1.37, 0.39, 9.96], [9.37, 2.86, 10.23], [4.79, 8.84, 1.69], [8.2, 5.88, 4.97], [10.19, 6.28, 9.47], [7.32, 10.75, 1.09], [2.83, 8.24, 6.42], [4.56, 6.25, 0.96], [9.87, 8.38, 5.97], [3.8, 9.54, 10.15], [4.84, 0.58, 0.82], [1.62, 9.15, 3.81], [7.68, 2.88, 4.24], [7.58, 10.65, 6.33], [2.82, 1.59, 5.28], [1.38, 8.89, 1.07], [10.3, 0.1, 0.99], [5.34, 6.32, 3.69], [8.61, 8.4, 8.25], [3.59, 3.63, 1.13], [2.68, 6.66, 4.05], [9.57, 1.56, 6.01], [7.52, 5.15, 10.11], [7.9, 7.94, 2.79], [9.77, 0.04, 8.7], [1.81, 4.47, 9.42], [2.43, 3.93, 3.76], [9.39, 8.4, 0.15], [6.72, 8.01, 10.8], [6.22, 10.72, 9.01], [5.26, 1.83, 6.62], [0.81, 6.49, 6.71], [3.14, 6.89, 9.27], [5.84, 4.47, 6.22], [5.06, 4.04, 9.3], [10.72, 3.8, 5.12], [0.95, 8.97, 8.56], [4.22, 9.74, 4.59], [2.83, 4.52, 6.44], [9.05, 2.48, 2.01], [0.82, 10.45, 6.13], [7.83, 2.93, 7.77], [0.85, 2.93, 0.57], [7.36, 5.2, 2.34]], "Zn": [[3.03, 8.69, 8.35], [3.0, 10.6, 5.79], [1.83, 2.52, 9.47], [9.69, 2.82, 3.84], [10.62, 7.52, 8.02], [6.13, 10.03, 5.17], [4.66, 0.84, 8.2], [1.38, 7.48, 2.56], [2.2, 5.71, 7.88], [4.92, 2.54, 0.07], [7.97, 10.25, 8.3]], "Zr": [[8.3, 7.08, 9.75], [8.14, 4.08, 0.73], [5.89, 9.9, 10.8], [6.6, 4.48, 8.18], [4.05, 3.19, 5.56], [6.64, 4.73, 4.31], [1.0, 8.25, 5.47]]}}, "density": {"method": "The volume that VASP's r²SCAN+rVV10 gave after the learned potential's quench.", "known_error": "It was 4% from the measured density (root mean square) in 45 oxide glasses and dense films.", "g_per_cm3": 6.0}, "thermal_conductivity": {"method": "Calculated by the harmonic theory of Allen and Feldman, in r²SCAN+rVV10 without spin, by our plane-wave PAW DFT code. That relaxed the cell's atoms again at its volume, to 0.003 eV/Å, and found its force constants by perturbation theory, at 500 eV and Γ. They were interpolated to 4×4×4 wavevectors, with the long-ranged forces of the Born charges. A mode's diffusivity sums its couplings to the others by the heat flux, and we gave that sum's delta function a Gaussian's standard deviation of 1 meV, which is four spacings of the lower half of the modes. The modes have Bose–Einstein statistics, and the structure is frozen at every temperature. Anharmonicity, the long free paths of sound waves, any electrons' heat and a film's interfaces are left out.", "known_error": "It usually reads low, and it failed its check on films. For about 55 bulk oxide glasses at room temperature, it gave a median 0.8 of the measured value, and 0.65 to 1.1 for eight in ten. About a quarter of those were measured as diffusivities, which we multiplied by our own heat capacities. For 19 oxide and nitride films the median was 0.8 too, but that range was 0.5 to 1.6, and it predicted the changes between one laboratory's films no better than assuming none. In–Zn and In–Ga–Zn oxides read 0.45 to 0.75, and no oxide of Hf or Zr could be checked. Other temperatures are nearly unchecked, and the cold values can be much lower still, as Si₃N₄'s was at 100 K.", "at_300_k_w_per_m_k": 0.804, "along_x_y_and_z_at_300_k_w_per_m_k": [0.832, 0.798, 0.781], "by_temperature_w_per_m_k": {"100 K": 0.445, "150 K": 0.59, "200 K": 0.689, "250 K": 0.757, "300 K": 0.804, "400 K": 0.86, "500 K": 0.89, "600 K": 0.908}}, "dielectric_response": {"method": "Perturbation theory in r²SCAN+rVV10 by our DFT code, on a shifted 2×2×2 mesh, with the ions' part from the harmonic modes at Γ. One soft mode can dominate that part in a cell.", "known_error": "These weren't themselves checked against measurements. In 356 oxide cells both constants were a median 2% above those of a method in VASP, whose static constant erred by about 25% against measured oxides. That one was 1.6 to 1.8 times too high for five of nine films with much La or Zr, and only 0.4 to 0.6 of the four highest measured constants, those of Nb₂O₅, SrTa₂O₆, LaLuO₃ and a bismuth borate.", "electronic_dielectric_constant": 4.21, "static_dielectric_constant": 15.4, "mean_born_charges_e": {"Ga": 2.96, "In": 3.22, "O": -2.22, "Zn": 2.2, "Zr": 4.93}}, "notes_on_the_results": {"remarks": ["2 of the 6 melts showed Bragg peaks at first, and ended amorphous only when cooled again, faster."]}, "run_times": ["r²SCAN+rVV10 relaxation, perturbation theory with a field and Allen–Feldman sums in our DFT code (98 atoms): 574 s on 16 vCPUs (AMD EPYC)."]}